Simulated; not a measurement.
{"defect": "a vacancy of N", "place": "1.5 Å into the Al₀.₅Ga₀.₅N from interface 2, the N face, (000-1), of GaN against Al₀.₅Ga₀.₅N", "stack": "Al₀.₅Ga₀.₅N on GaN(0001)", "series": ["the N vacancy in a stack of Al₀.₅Ga₀.₅N on GaN(0001), by its depth at interface 2, the N face, (000-1), of GaN against Al₀.₅Ga₀.₅N"], "model": "The clean cell has 320 atoms and is 12.7 × 11.0 Å in the plane. It repeats 13 Å of GaN and 13 Å of Al₀.₅Ga₀.₅N, with no vacuum. The cell is a coherent (0001) superlattice of 13 Å of GaN and 13 Å of Al₀.₅Ga₀.₅N, with GaN's r²SCAN lattice constant in the plane (a = 3.184 Å). The Al₀.₅Ga₀.₅N is stretched by 1.3%. An alloy is ordered, so that each site's four neighbours have their sublattice's mean composition, and its band edges differ somewhat from a random one's. The stack has no carriers to screen its interfaces' polarisation charges, so each layer has a field, and there is no electron gas. It was built from the ideal lattices, and r²SCAN relaxed its atoms and its period.", "method": "Plane-wave PAW DFT in our DFT code, with waves that fade out about a cutoff of 510 eV and end at 561, the one k-point (¼, ¼, ¼) and 0.01 eV of Gaussian smearing. The meta-GGA r²SCAN and the screened hybrid HSE06 each relaxed all the atoms, at a fixed lattice. The learned potential PET-MAD, which knows no charge, relaxed 86 starts near this site and proposed 32 forms. Rough neutral single points, and then the relaxed states' orbitals, suggested which charges could be stable with the Fermi level between about -0.4 and 3.8 eV on HSE06's scale below. No charge past ±4 was tried, nor past ±2 in a cell that differs from the clean one only by an O atom or an added H. r²SCAN relaxed the likeliest forms, and some that were built by rule, with the charge +3, +2, +1, 0, −1, −2, −3 or −4. In each charge that it held, it also relaxed any new form among the lowest two that another learned potential found from those forms and 32 or more distortions. That search had two rounds, whose starts and forms are counted together, repeats included. The second had more and other distortions, and handed up to twice as many forms to r²SCAN. HSE06 relaxed the lowest of them and further starts, with the charge +3, +2, +1, 0, −1 or −2. Each charge's lowest state was then solved again, in every functional, with a free spin and a search for lower electronic states. A charge counts only if it stays at the defect. Its periodic images are removed by this study's own solution of Komsa and Pasquarello's model, with a Gaussian charge and a fitted dipole between layers of calculated permittivity, lined up at the far atoms. As a check, HSE06 relaxed each state again in a cell of twice the area, without that search. A layer's band edges are calculated apart, in the same functional on a k-mesh, and lined up by the potential at its inner atoms. They are the bulk material's, and lack a thin layer's confinement, though a monolayer's are those of the lone sheet. A crystal's have r²SCAN's shift from spin–orbit coupling, which nothing else has, and a glass's lie in the tails of its bands. No energy has vibrations or temperature.", "known_errors": "Against 10 measured levels of dangling bonds at Si and SiC under SiO₂, HSE06 was 0.58 eV off on average (28% of the gap). That failed our check, as it did no better between like cases than predicting no change. On Si its +1/0 levels were on average 0.31 eV too low (28%), and its 0/−1 levels 0.13 eV too high (12%). On SiC those of a C adatom over a second-layer C, which may not be the measured centre, were 2.01 eV too high (62%). Against 46 measured levels of main-group defects in bulk crystals, placed in the middle of such stacks' channels, HSE06 gave a value for 43, and was 0.13 eV off on average (7% of the gap). That missed our marks, but beat predicting no change between like cases. Against 24 measured levels of transition metals placed likewise, HSE06 was 0.18 eV off on average (13% of the gap). That passed our check. Against 7 measured valence offsets of heterojunctions, HSE06 was 0.12 eV off on average (23% of their size). That missed our marks, but beat predicting no change between like cases. HSE06's isotropic hyperfine couplings were a median of 22% from 9 measured ones. That missed our marks, but beat predicting no change between like cases. A 4×4 k-mesh moved r²SCAN's formation energies of seven defects by up to 0.03 eV (about 1%) in a stack on Si that is 12 Å wide, and a Si vacancy's by 0.18 eV (about 5%) in one of 11 Å. The search for forms had one round unless the method says two, and it can miss a lower one, above all in a glass. After one round, a harder search put some charge over 0.1 eV lower in r²SCAN in 18 of 70 random defects, by 0.55 eV on average (19% of those formation energies) and up to 1.3. After two, a third round did so in 8 of 50 others, by 0.47 eV on average (23% of those formation energies) and up to 1.0. A state with fewer than two unpaired electrons had our DFT code's light search for lower electronic states, and its standard one lowered none of 180 such states. In 139 defects, VASP's r²SCAN levels on the same structures differed by 0.02 eV on average (0.8% of the first layer's HSE06 gap).", "notes": ["At a level outside the gap of GaN, one of the two charges would in time give its carrier to those bands. It stays at the defect here, since this thin cell's gap is wider or its own atoms hold it."], "conventions": "Edges, levels and orbitals count from each functional's own valence edge of GaN, where that layer comes nearest to the defect. A formation energy has the Fermi level there, and exchanges atoms with N₂ molecules. Atoms keep their numbers in the clean stack. The near atoms' places count from the defect's centre, with z across the layers. Each is at its periodic image nearest that, so a bond may cross the cell's edge. An IAO charge is an atom's charge in our DFT code's intrinsic atomic orbitals. A distortion includes any shift of whole layers against each other, which so small a cell can exaggerate.", "the_site_in_the_clean_stack_in_HSE06": {"atoms": [{"atom": "N297", "bonds_angstrom": ["Al 1.909", "Al 1.910", "Ga 1.959", "Ga 1.967"], "bond_angles_degrees": [105.9, 107.9, 107.9, 110.9, 110.9, 112.9], "iao_charge": -0.96}], "distances_between_its_neighbours_angstrom": [3.13, 3.13, 3.13, 3.18, 3.19, 3.19]}, "band_edges_eV": {"HSE06": {"GaN": {"valence": 0.0, "conduction": 3.21}, "Al₀.₅Ga₀.₅N": {"valence": -0.37, "conduction": 3.77}}, "HISS": {"GaN": {"valence": 0.0, "conduction": 4.06}, "Al₀.₅Ga₀.₅N": {"valence": -0.42, "conduction": 4.64}}, "TASK": {"GaN": {"valence": 0.0, "conduction": 3.11}, "Al₀.₅Ga₀.₅N": {"valence": -0.39, "conduction": 3.78}}, "r²SCAN": {"GaN": {"valence": 0.0, "conduction": 2.36}, "Al₀.₅Ga₀.₅N": {"valence": -0.37, "conduction": 2.99}}, "G₀W₀ from HSE06, in the bulk crystal, on HSE06's scale, with no like correction to the defect's levels": {"known_error": "G₀W₀'s edges aren't shown to be better than the hybrids'. It has no vertex terms or vibrations, its gap of Si is 1.41 eV, or 26% over the 1.12 measured at room temperature, and a start from r²SCAN made seven crystals' gaps 6 to 15% narrower.", "GaN": {"valence": -0.8, "conduction": 3.11}, "Al₀.₅Ga₀.₅N": {"valence": -1.24, "conduction": 3.75}}}, "lowest held charges as the Fermi level rises through the gap of GaN": {"HSE06": ["+3", "+1", "0"], "HISS": ["+3", "+1", "0", "−1"], "TASK": ["+1", "0", "−1"], "r²SCAN": ["+1"]}, "charge_transition_levels": [{"charges": "+3/+2", "eV": {"HSE06": 0.49, "HISS": 0.87, "TASK": -0.04, "r²SCAN": -0.12}, "against GaN": {"in the gap": ["HSE06", "HISS"], "under the valence edge": ["TASK", "r²SCAN"]}, "in_HSE06": {"both_charges_can_be_the_lowest": false, "mass_weighted_distortion_angstrom_root_u": 3.7, "from the edges of GaN, eV": {"over_valence": 0.49, "under_conduction": 2.72}, "from the edges of Al₀.₅Ga₀.₅N, eV": {"over_valence": 0.86, "under_conduction": 3.29}, "at the fixed atoms of charge +3": {"vertical_level_eV": 1.56, "relaxation_energy_eV": 1.07}, "at the fixed atoms of charge +2": {"vertical_level_eV": -0.5, "relaxation_energy_eV": 0.98}, "eV in a cell of twice the area": 0.47}}, {"charges": "+3/+1", "eV": {"HSE06": 0.44, "HISS": 0.84, "TASK": -0.14, "r²SCAN": -0.13}, "against GaN": {"in the gap": ["HSE06", "HISS"], "under the valence edge": ["TASK", "r²SCAN"]}, "in_HSE06": {"both_charges_can_be_the_lowest": true, "mass_weighted_distortion_angstrom_root_u": 7.4, "from the edges of GaN, eV": {"over_valence": 0.44, "under_conduction": 2.78}, "from the edges of Al₀.₅Ga₀.₅N, eV": {"over_valence": 0.81, "under_conduction": 3.34}, "eV in a cell of twice the area": 0.42}}, {"charges": "+2/+1", "eV": {"HSE06": 0.39, "TASK": -0.24, "r²SCAN": -0.14}, "against GaN": {"in the gap": ["HSE06", "HISS"], "under the valence edge": ["TASK", "r²SCAN"]}, "in_HSE06": {"both_charges_can_be_the_lowest": false, "mass_weighted_distortion_angstrom_root_u": 3.7, "from the edges of GaN, eV": {"over_valence": 0.39, "under_conduction": 2.83}, "from the edges of Al₀.₅Ga₀.₅N, eV": {"over_valence": 0.76, "under_conduction": 3.39}, "at the fixed atoms of charge +2": {"vertical_level_eV": 1.45, "relaxation_energy_eV": 1.06}, "at the fixed atoms of charge +1": {"vertical_level_eV": -0.44}, "eV in a cell of twice the area": 0.37}}, {"charges": "+1/0", "eV": {"HSE06": 3.19, "HISS": 3.67, "TASK": 2.77, "r²SCAN": 2.53}, "against GaN": {"in the gap": ["HSE06", "HISS", "TASK"], "over the conduction edge": ["r²SCAN"]}, "in_HSE06": {"both_charges_can_be_the_lowest": true, "mass_weighted_distortion_angstrom_root_u": 2.7, "from the edges of GaN, eV": {"over_valence": 3.19, "under_conduction": 0.02}, "from the edges of Al₀.₅Ga₀.₅N, eV": {"over_valence": 3.56, "under_conduction": 0.58}, "at the fixed atoms of charge 0": {"vertical_level_eV": 2.4, "relaxation_energy_eV": 0.79}, "eV in a cell of twice the area": 3.19}}, {"charges": "0/−1", "eV": {"HSE06": 3.43, "HISS": 3.94, "TASK": 3.06, "r²SCAN": 2.89}, "against GaN": {"over the conduction edge": ["HSE06", "r²SCAN"], "in the gap": ["HISS", "TASK"]}, "in_HSE06": {"both_charges_can_be_the_lowest": true, "mass_weighted_distortion_angstrom_root_u": 5.1, "note": "The two charges differ in their bonds, so the distortion and any relaxation energy include that rebonding, which may have a barrier.", "from the edges of GaN, eV": {"over_valence": 3.43, "under_conduction": -0.22}, "from the edges of Al₀.₅Ga₀.₅N, eV": {"over_valence": 3.81, "under_conduction": 0.34}, "at the fixed atoms of charge −1": {"vertical_level_eV": 2.64, "relaxation_energy_eV": 0.8}, "eV in a cell of twice the area": 3.44}}], "U = E(q+1) + E(q−1) − 2E(q), in eV, by q": {"+2": {"HSE06": -0.1, "HISS": -0.06, "TASK": -0.2, "r²SCAN": -0.02}, "+1": {"HSE06": 2.81, "HISS": 2.85, "TASK": 3.01, "r²SCAN": 2.67}, "0": {"HSE06": 0.24, "HISS": 0.27, "TASK": 0.29, "r²SCAN": 0.36}}, "charge_states": [{"charge": "+3", "formation_energy_eV": {"HSE06": 1.02, "HISS": 0.21, "r²SCAN": 2.95}, "in_HSE06": {"net_spin_moment_mu_B": 0, "atoms": [{"atom": "Al309", "bonds_angstrom": {"N5": 1.813, "N289": 1.814, "N304": 1.821}, "bond_angles_degrees": [117.6, 119.1, 120.6], "iao_charge": 1.12, "iao_charge_in_the_clean_stack": 1.08}, {"atom": "Al305", "bonds_angstrom": {"N1": 1.813, "N293": 1.816, "N301": 1.819}, "bond_angles_degrees": [117.7, 119.1, 120.6], "iao_charge": 1.12, "iao_charge_in_the_clean_stack": 1.08}, {"atom": "Ga281", "bonds_angstrom": {"N261": 1.887, "N257": 1.888, "N270": 1.891}, "bond_angles_degrees": [118.0, 120.9, 121.0], "iao_charge": 0.86, "iao_charge_in_the_clean_stack": 0.84}, {"atom": "Ga318", "bonds_angstrom": {"N14": 1.867, "N290": 1.868, "N295": 1.87}, "bond_angles_degrees": [117.9, 118.0, 119.5], "iao_charge": 0.89, "iao_charge_in_the_clean_stack": 0.85}], "distances_across_the_defect_angstrom": {"Al305–Ga318": 3.97, "Ga281–Ga318": 3.97, "Al309–Ga318": 3.97, "Al309–Al305": 4.0, "Al305–Ga281": 4.01, "Al309–Ga281": 4.01}, "largest_move_of_a_host_atom_angstrom": {"within 5 Å": 0.61, "beyond": 0.04}, "localised_orbitals": [{"eV": 1.46, "spin": "both", "filling": 0.0, "share_on_the_near_atoms": 0.87, "largest_shares": {"Ga318": 0.18, "Al309": 0.14, "Al305": 0.14, "Ga281": 0.09}}, {"eV": 3.88, "spin": "both", "filling": 0.0, "share_on_the_near_atoms": 0.6, "largest_shares": {"Ga318": 0.2, "Al309": 0.07, "Al305": 0.06, "Ga281": 0.04}}, {"eV": 4.11, "spin": "both", "filling": 0.0, "share_on_the_near_atoms": 0.46, "largest_shares": {"Al305": 0.11, "Al309": 0.08, "N304": 0.04, "Ga318": 0.04}}], "included_correction_for_periodic_images_eV": 0.85, "near_atoms_angstrom": {"Al305": [0.03, -2.29, 0.72], "Al309": [-1.97, 1.18, 0.72], "Ga318": [2.0, 1.16, 0.69], "Ga281": [0.04, 0.02, -2.57], "N5": [-1.56, 0.94, 2.47], "N1": [0.03, -1.83, 2.47], "Ga25": [0.02, 0.01, 3.13], "N289": [-3.13, 0.03, -0.08], "N14": [1.63, 0.94, 2.5], "N293": [-1.54, -2.73, -0.08], "N270": [1.67, 0.97, -2.54], "N261": [-1.61, 0.94, -2.62], "N257": [0.0, -1.87, -2.62], "N301": [1.62, -2.79, -0.02], "N304": [-1.61, 2.8, -0.02], "N290": [3.27, 0.03, -0.08], "N295": [1.67, 2.83, -0.08]}}, "change of HSE06's formation energy in a cell of twice the area, eV": 0.04}, {"charge": "+2", "formation_energy_eV": {"HSE06": 1.5, "HISS": 1.08, "r²SCAN": 2.83}, "in_HSE06": {"net_spin_moment_mu_B": 1, "atoms": [{"atom": "Al309", "bonds_angstrom": {"N5": 1.836, "N289": 1.838, "N304": 1.843}, "bond_angles_degrees": [114.5, 115.9, 117.3], "iao_charge": 1.03, "iao_charge_in_the_clean_stack": 1.08}, {"atom": "Al305", "bonds_angstrom": {"N1": 1.837, "N293": 1.839, "N301": 1.842}, "bond_angles_degrees": [114.6, 115.8, 117.2], "iao_charge": 1.03, "iao_charge_in_the_clean_stack": 1.08}, {"atom": "Ga281", "bonds_angstrom": {"N261": 1.9, "N257": 1.9, "N270": 1.903}, "bond_angles_degrees": [115.1, 118.5, 118.5], "iao_charge": 0.79, "iao_charge_in_the_clean_stack": 0.84}, {"atom": "Ga318", "bonds_angstrom": {"N14": 1.899, "N290": 1.901, "N295": 1.902}, "bond_angles_degrees": [114.0, 114.1, 115.2], "iao_charge": 0.76, "iao_charge_in_the_clean_stack": 0.85}], "distances_across_the_defect_angstrom": {"Ga281–Ga318": 3.54, "Al305–Ga281": 3.6, "Al309–Ga281": 3.6, "Al305–Ga318": 3.6, "Al309–Ga318": 3.61, "Al309–Al305": 3.66}, "largest_move_of_a_host_atom_angstrom": {"within 5 Å": 0.31, "beyond": 0.04}, "hirshfeld_spins": {"Ga318": 0.17, "Al305": 0.14, "Al309": 0.14, "Ga281": 0.12}, "hyperfine_couplings_MHz": [{"atom": "Ga318", "isotope": "Ga-69", "isotropic": 96.6, "principal_values": [64.4, 64.6, 160.8]}, {"atom": "Ga281", "isotope": "Ga-69", "isotropic": -23.9, "principal_values": [-45.4, -45.0, 18.7]}, {"atom": "Al305", "isotope": "Al-27", "isotropic": 24.3, "principal_values": [15.5, 15.6, 41.7]}, {"atom": "Al309", "isotope": "Al-27", "isotropic": 24.2, "principal_values": [15.5, 15.6, 41.6]}], "localised_orbitals": [{"eV": -0.28, "spin": "up", "filling": 1.0, "share_on_the_near_atoms": 0.83, "largest_shares": {"Ga318": 0.15, "Al305": 0.12, "Al309": 0.12, "Ga281": 0.11}}, {"eV": 1.29, "spin": "down", "filling": 0.0, "share_on_the_near_atoms": 0.87, "largest_shares": {"Ga318": 0.18, "Ga281": 0.13, "Al305": 0.13, "Al309": 0.13}}, {"eV": 3.37, "spin": "up", "filling": 0.0, "share_on_the_near_atoms": 0.53, "largest_shares": {"Ga318": 0.17, "Ga281": 0.07, "Al305": 0.05, "N14": 0.04}}, {"eV": 3.58, "spin": "up", "filling": 0.0, "share_on_the_near_atoms": 0.41, "largest_shares": {"Ga318": 0.1, "Ga281": 0.08, "Al309": 0.04, "Al305": 0.03}}], "included_correction_for_periodic_images_eV": 0.39, "near_atoms_angstrom": {"Ga318": [1.81, 1.05, 0.61], "Al305": [0.04, -2.09, 0.65], "Al309": [-1.79, 1.08, 0.65], "Ga281": [0.04, 0.02, -2.26], "N1": [0.03, -1.82, 2.47], "N5": [-1.56, 0.94, 2.47], "N293": [-1.53, -2.72, -0.08], "N289": [-3.12, 0.04, -0.08], "N14": [1.62, 0.94, 2.5], "Ga25": [0.03, 0.02, 3.13], "N270": [1.67, 0.96, -2.53], "N257": [0.0, -1.85, -2.6], "N261": [-1.6, 0.93, -2.6], "N301": [1.61, -2.78, -0.02], "N304": [-1.6, 2.79, -0.02], "N290": [3.26, 0.03, -0.08], "N295": [1.66, 2.81, -0.08]}}, "change of HSE06's formation energy in a cell of twice the area, eV": 0.02}, {"charge": "+1", "formation_energy_eV": {"HSE06": 1.89, "HISS": 1.89, "r²SCAN": 2.69}, "in_HSE06": {"net_spin_moment_mu_B": 0, "atoms": [{"atom": "Al309", "bonds_angstrom": {"N5": 1.861, "N289": 1.861, "N304": 1.862}, "bond_angles_degrees": [111.5, 112.5, 114.7], "iao_charge": 0.98, "iao_charge_in_the_clean_stack": 1.08}, {"atom": "Al305", "bonds_angstrom": {"N1": 1.861, "N293": 1.862, "N301": 1.862}, "bond_angles_degrees": [111.5, 112.4, 114.6], "iao_charge": 0.98, "iao_charge_in_the_clean_stack": 1.08}, {"atom": "Ga281", "bonds_angstrom": {"N257": 1.956, "N261": 1.957, "N270": 1.957}, "bond_angles_degrees": [107.8, 111.5, 111.5], "iao_charge": 0.62, "iao_charge_in_the_clean_stack": 0.84}, {"atom": "Ga318", "bonds_angstrom": {"N290": 1.945, "N14": 1.945, "N295": 1.946}, "bond_angles_degrees": [108.6, 108.7, 110.2], "iao_charge": 0.65, "iao_charge_in_the_clean_stack": 0.85}], "distances_across_the_defect_angstrom": {"Ga281–Ga318": 3.07, "Al305–Ga281": 3.21, "Al309–Ga281": 3.22, "Al305–Ga318": 3.32, "Al309–Ga318": 3.32, "Al309–Al305": 3.45}, "largest_move_of_a_host_atom_angstrom": {"within 5 Å": 0.15, "beyond": 0.02}, "localised_orbitals": [{"eV": -0.33, "spin": "both", "filling": 1.0, "share_on_the_near_atoms": 0.78, "largest_shares": {"Ga281": 0.14, "Ga318": 0.13, "Al305": 0.09, "Al309": 0.09}}, {"eV": 3.58, "spin": "both", "filling": 0.0, "share_on_the_near_atoms": 0.4, "largest_shares": {"Ga318": 0.12, "Ga281": 0.07, "Al305": 0.03, "N14": 0.03}}, {"eV": 3.78, "spin": "both", "filling": 0.0, "share_on_the_near_atoms": 0.49, "largest_shares": {"Ga318": 0.14, "Ga281": 0.08, "Al309": 0.05, "Al305": 0.04}}, {"eV": 3.9, "spin": "both", "filling": 0.0, "share_on_the_near_atoms": 0.47, "largest_shares": {"Ga281": 0.11, "Al305": 0.09, "Al309": 0.06, "Ga318": 0.04}}], "included_correction_for_periodic_images_eV": 0.11, "near_atoms_angstrom": {"Ga281": [0.05, 0.03, -1.92], "Ga318": [1.64, 0.95, 0.53], "Al305": [0.05, -1.96, 0.6], "Al309": [-1.68, 1.02, 0.6], "N1": [0.03, -1.82, 2.45], "N5": [-1.56, 0.93, 2.45], "N14": [1.61, 0.93, 2.48], "N293": [-1.52, -2.71, -0.07], "N289": [-3.11, 0.04, -0.07], "Ga25": [0.03, 0.02, 3.13], "N261": [-1.57, 0.92, -2.57], "N257": [0.01, -1.82, -2.57], "N270": [1.66, 0.96, -2.52], "N301": [1.61, -2.77, -0.01], "N304": [-1.6, 2.78, -0.01], "N295": [1.65, 2.79, -0.07], "N290": [3.25, 0.03, -0.07]}}, "change of HSE06's formation energy in a cell of twice the area, eV": 0.0}, {"charge": "0", "formation_energy_eV": {"HSE06": 5.08, "HISS": 5.56, "r²SCAN": 5.23}, "in_HSE06": {"net_spin_moment_mu_B": 1, "atoms": [{"atom": "Al309", "bonds_angstrom": {"N304": 1.886, "N5": 1.886, "N289": 1.911}, "bond_angles_degrees": [108.6, 109.6, 110.0], "iao_charge": 0.92, "iao_charge_in_the_clean_stack": 1.08}, {"atom": "Al305", "bonds_angstrom": {"N293": 1.882, "N301": 1.887, "N1": 1.907}, "bond_angles_degrees": [106.9, 109.7, 113.0], "iao_charge": 0.91, "iao_charge_in_the_clean_stack": 1.08}, {"atom": "Ga281", "bonds_angstrom": {"N257": 1.985, "N261": 1.993, "N270": 2.024}, "bond_angles_degrees": [105.7, 108.5, 108.9], "iao_charge": 0.52, "iao_charge_in_the_clean_stack": 0.84}, {"atom": "Ga318", "bonds_angstrom": {"N14": 1.971, "N295": 1.976, "N290": 2.013}, "bond_angles_degrees": [105.8, 105.9, 110.5], "iao_charge": 0.52, "iao_charge_in_the_clean_stack": 0.85}], "distances_across_the_defect_angstrom": {"Al305–Ga281": 2.96, "Al309–Ga281": 3.06, "Al309–Ga318": 3.1, "Ga281–Ga318": 3.12, "Al309–Al305": 3.25, "Al305–Ga318": 3.26}, "largest_move_of_a_host_atom_angstrom": {"within 5 Å": 0.15, "beyond": 0.03}, "hirshfeld_spins": {"Ga318": 0.24, "Ga281": 0.16, "Al305": 0.08, "Al309": 0.07}, "hyperfine_couplings_MHz": [{"atom": "Ga318", "isotope": "Ga-69", "isotropic": 1792.3, "principal_values": [1733.7, 1738.8, 1904.3]}, {"atom": "Ga281", "isotope": "Ga-69", "isotropic": 1064.5, "principal_values": [1025.2, 1031.1, 1137.3]}, {"atom": "Al305", "isotope": "Al-27", "isotropic": 66.8, "principal_values": [59.8, 61.0, 79.5]}, {"atom": "N14", "isotope": "N-14", "isotropic": 34.5, "principal_values": [31.4, 31.6, 40.6]}], "localised_orbitals": [{"eV": -0.33, "spin": "up", "filling": 1.0, "share_on_the_near_atoms": 0.61, "largest_shares": {"Ga281": 0.1, "Ga318": 0.08, "Al309": 0.07, "Al305": 0.07}}, {"eV": -0.02, "spin": "down", "filling": 1.0, "share_on_the_near_atoms": 0.81, "largest_shares": {"Ga281": 0.15, "Al309": 0.12, "Al305": 0.11, "Ga318": 0.11}}, {"eV": 2.67, "spin": "up", "filling": 1.0, "share_on_the_near_atoms": 0.85, "largest_shares": {"Ga318": 0.23, "Ga281": 0.16, "Al305": 0.08, "Al309": 0.07}}, {"eV": 4.05, "spin": "down", "filling": 0.0, "share_on_the_near_atoms": 0.65, "largest_shares": {"Ga318": 0.19, "Ga281": 0.12, "Al305": 0.05, "N14": 0.05}}, {"eV": 4.2, "spin": "up", "filling": 0.0, "share_on_the_near_atoms": 0.35, "largest_shares": {"Al309": 0.06, "Ga281": 0.06, "Al305": 0.06, "Ga318": 0.03}}, {"eV": 4.34, "spin": "up", "filling": 0.0, "share_on_the_near_atoms": 0.73, "largest_shares": {"Al309": 0.17, "Al305": 0.12, "Ga318": 0.1, "Ga281": 0.08}}], "included_correction_for_periodic_images_eV": 0.0, "near_atoms_angstrom": {"Ga281": [-0.03, -0.08, -1.85], "Al309": [-1.54, 0.99, 0.58], "Al305": [0.01, -1.87, 0.5], "Ga318": [1.56, 1.0, 0.61], "N1": [0.03, -1.78, 2.41], "N5": [-1.55, 0.94, 2.46], "N289": [-3.09, 0.05, -0.06], "N270": [1.61, 0.93, -2.49], "Ga25": [0.05, 0.04, 3.12], "N293": [-1.55, -2.75, -0.08], "N261": [-1.59, 0.91, -2.59], "N301": [1.6, -2.75, -0.02], "N304": [-1.58, 2.78, -0.01], "N290": [3.22, 0.06, -0.04], "N14": [1.66, 0.97, 2.58], "N257": [-0.01, -1.9, -2.64], "N295": [1.68, 2.85, -0.06]}}, "change of HSE06's formation energy in a cell of twice the area, eV": 0.0, "higher_forms_without_the_electronic_search": {"r²SCAN": [{"eV_higher": 0.12, "net_spin_moment_mu_B": 1, "new_bonds_angstrom": {"Ga281–Ga318": 2.82}}]}}, {"charge": "−1", "formation_energy_eV": {"HSE06": 8.51, "HISS": 9.5, "r²SCAN": 8.12}, "in_HSE06": {"net_spin_moment_mu_B": 0, "atoms": [{"atom": "Al309", "bonds_angstrom": {"N289": 1.895, "N304": 1.905, "N5": 1.965, "Ga281": 2.716}, "bond_angles_degrees": [94.5, 97.6, 103.8, 106.2, 112.5, 141.3], "iao_charge": 0.84, "iao_charge_in_the_clean_stack": 1.08}, {"atom": "Al305", "bonds_angstrom": {"N1": 1.903, "N301": 1.905, "N293": 1.986, "Ga318": 2.77}, "bond_angles_degrees": [94.5, 95.9, 104.1, 105.3, 111.3, 144.0], "iao_charge": 0.84, "iao_charge_in_the_clean_stack": 1.08}, {"atom": "Ga281", "bonds_angstrom": {"N261": 2.024, "N257": 2.056, "N270": 2.083, "Al309": 2.716}, "bond_angles_degrees": [80.9, 99.3, 107.5, 108.8, 125.6, 129.5], "iao_charge": 0.42, "iao_charge_in_the_clean_stack": 0.84}, {"atom": "Ga318", "bonds_angstrom": {"N290": 2.0, "N14": 2.004, "N295": 2.145, "Al305": 2.77}, "bond_angles_degrees": [99.3, 99.3, 99.4, 100.0, 111.1, 146.0], "iao_charge": 0.42, "iao_charge_in_the_clean_stack": 0.85}], "distances_across_the_defect_angstrom": {"Al309–Ga281": 2.72, "Al305–Ga318": 2.77, "Al305–Ga281": 3.07, "Ga281–Ga318": 3.07, "Al309–Ga318": 3.19, "Al309–Al305": 3.23}, "new_bonds_angstrom": {"Ga281–Al309": 2.72, "Al305–Ga318": 2.77}, "largest_move_of_a_host_atom_angstrom": {"within 5 Å": 0.31, "beyond": 0.06}, "localised_orbitals": [{"eV": 0.04, "spin": "both", "filling": 1.0, "share_on_the_near_atoms": 0.74, "largest_shares": {"Ga281": 0.12, "Ga318": 0.11, "Al305": 0.09, "Al309": 0.09}}, {"eV": 2.88, "spin": "both", "filling": 1.0, "share_on_the_near_atoms": 0.86, "largest_shares": {"Ga318": 0.18, "Ga281": 0.17, "Al305": 0.1, "Al309": 0.1}}, {"eV": 4.86, "spin": "both", "filling": 0.0, "share_on_the_near_atoms": 0.47, "largest_shares": {"Al309": 0.08, "Al305": 0.07, "Ga318": 0.07, "Ga281": 0.06}}, {"eV": 5.06, "spin": "both", "filling": 0.0, "share_on_the_near_atoms": 0.42, "largest_shares": {"Al309": 0.08, "Al305": 0.07, "Ga281": 0.06, "Ga318": 0.04}}], "included_correction_for_periodic_images_eV": 0.08, "near_atoms_angstrom": {"Ga281": [-0.19, 0.1, -1.78], "Ga318": [1.6, 0.64, 0.65], "Al309": [-1.57, 0.94, 0.4], "Al305": [0.21, -1.75, 0.63], "N5": [-1.5, 0.91, 2.36], "N293": [-1.44, -2.65, -0.03], "N270": [1.59, 0.92, -2.49], "Ga25": [0.08, 0.01, 3.11], "N1": [0.06, -1.85, 2.53], "N257": [-0.01, -1.79, -2.57], "N295": [1.64, 2.68, -0.02], "N289": [-3.17, 0.05, -0.09], "N304": [-1.61, 2.79, -0.03], "N301": [1.65, -2.81, 0.0], "N14": [1.69, 0.95, 2.63], "N290": [3.36, 0.01, -0.06], "N261": [-1.74, 1.0, -2.72]}}, "change of HSE06's formation energy in a cell of twice the area, eV": 0.0, "higher_forms_without_the_electronic_search": {"r²SCAN": [{"eV_higher": 0.32, "net_spin_moment_mu_B": 0, "new_bonds_angstrom": {"Ga281–Ga318": 2.63}}]}}], "charges_tried_and_not_held": {"HSE06": {"−2": "an electron lay in the stack's own empty states, wholly or in part"}, "r²SCAN": {"−2": "an electron lay in the stack's own empty states, wholly or in part", "−3": "an electron lay in the stack's own empty states, wholly or in part", "−4": "an electron lay in the stack's own empty states, wholly or in part"}}, "agreement_of_the_functionals": {"formation_energies_of_one_sign": "5 of 5"}, "run_times": ["r²SCAN relaxation in our DFT code, 15 runs (319 to 320 atoms): 85 to 1,781 s each on 16 vCPUs (AMD EPYC, AMD EPYC 9755, Intel Xeon, Intel Xeon 6975P-C, Intel Xeon Platinum 8488C).", "search of the defect's forms with the learned potential PET-MAD, 2 runs (319 atoms): 263 to 423 s each on 16 vCPUs (AMD EPYC).", "r²SCAN single point with a search for lower states in our DFT code, 6 runs (319 to 320 atoms): 108 to 528 s each on 32 vCPUs (AMD EPYC, Intel Xeon).", "r²SCAN rough single points on the proposed forms in our DFT code, 4 runs (319 atoms): 191 to 316 s each on 16 vCPUs (AMD EPYC, Intel Xeon).", "r²SCAN relaxation in our DFT code, 11 runs (319 atoms): 108 to 842 s each on 32 vCPUs (AMD EPYC, AMD EPYC 9755, Intel Xeon).", "relaxations with a learned potential, and not DFT, 10 runs (319 atoms): 7 to 16 s each on one shared H100.", "HSE06 relaxation in our DFT code, 7 runs (319 to 320 atoms): 240 to 1,142 s each on 32 vCPUs (AMD EPYC, AMD EPYC 9755, Intel Xeon).", "HSE06 single point with a search for lower states in our DFT code (320 atoms): 49 s on one H200.", "HSE06 single point with a search for lower states in our DFT code, 12 runs (319 atoms): 47 to 196 s each on one H100.", "HISS single point with a search for lower states in our DFT code, 5 runs (319 atoms): 63 to 116 s each on one H100.", "HISS single point with a search for lower states in our DFT code (320 atoms): 75 s on one H200.", "TASK single point with a search for lower states in our DFT code, 5 runs (319 atoms): 16 to 26 s each on one H100.", "TASK single point with a search for lower states in our DFT code (320 atoms): 121 s on 32 vCPUs (AMD EPYC).", "HSE06 relaxation in our DFT code (640 atoms): 41 s on one H200.", "HSE06 relaxation in our DFT code, 5 runs (639 atoms): 45 to 125 s each on one H100."]}